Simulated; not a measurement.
{"formula": "ScHfRu2", "space_group": "P4/mmm", "property": "Bader charges", "method": {"name": "r²SCAN, with Bader's analysis of the density", "program": "our DFT code", "known_error": "In our tests on over 100 crystals, our DFT code's and VASP's mean charges of an element differed by 0.01 e in the median, and by about 0.3 e at most, in perchlorates, where our DFT code's match a calculation with all the electrons."}, "notes": ["A Bader charge is not an oxidation state: in a salt it's usually smaller, and in an alloy it also counts how the atoms share the space.", "Our own script averages the atoms' charges, and gives any maximum of the density on a bond between two like atoms of a non-metal or metalloid to those atoms.", "Electrons between the atoms, as in an electride, count as an atom's unless the density has a maximum there.", "The values leave out spin–orbit coupling."], "values": {"mean_charges_e": {"Sc": 1.51, "Hf": 1.53, "Ru": -1.52}, "mean_basin_volumes_Å3": {"Sc": 10.1, "Hf": 12.8, "Ru": 21.7}}, "structure": {"cell": {"a": 3.212, "c": 6.42}, "sites": [["Sc", "1a", 0, 0, 0], ["Hf", "1b", 0, 0, 0.5], ["Ru", "2h", 0.5, 0.5, 0.2546]], "relaxed_in": "r²SCAN", "starting_structure": "a calculated one from the Open Quantum Materials Database"}, "ground_state": {"method": "r²SCAN", "program": "our DFT code", "energy_above_hull_meV_per_atom": 0, "magnetic_order": "none"}, "run_times": {"this_property": ["Our DFT code, r²SCAN single point with Bader charges (4 atoms, 3,150 k-points): 20 s on 4 vCPUs (AMD EPYC)."]}}